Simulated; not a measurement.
{"kind": "the pinning of a ferroelectric domain wall by a point defect", "material": "Hf₀.₅Zr₀.₅O₂ (ordered, in planes that alternate along c)", "phase": "the polar orthorhombic phase (Pca2₁), with its long axis a, its polar and spacer layers of oxygen stacked along b, and its polar axis c. Its non-polar parent is taken as the cubic fluorite", "condition": "on its own relaxed lattice", "wall": "180° wall on (010), with the tetragonal pattern kept and the polar layers in register", "domains": "B is A under the operation (−a,b,−c) about a cation's site of the cubic fluorite. The tetragonal pattern is the oxygen columns' alternating shift along a.", "route": "As the wall moves, each oxygen stays within its own tetrahedron of cations.", "defect": "Ce in place of Hf, neutral", "site": "at (0, 0, 0) of the non-polar parent's cell", "method": "Plane-wave PAW DFT at 0 K, with no applied field and no zero-point energy, in our DFT code, whose builds are named with the runs below. The main method is r²SCAN+rVV10, on whose forces the structures were relaxed. The periodic cell has 216 sites and two walls, and is 45 Å long. Its vectors are held at the clean cell's, midway through a step. The defect repeats every 7.3 Å along the wall, one to 53 Å², and every energy is for that area. One wall was put at 4 places, 5.0 Å apart. At each, the defect began on its own site, wherever the switching had carried that, and its diffusion wasn't searched. Deep in a domain the defect lies 13.9 Å or more from either wall. Each time DFT relaxed it, the learned potential PET-MAD then relaxed 11 shaken copies, and DFT tried the lowest other forms that it found, and those from the wall's other places, if any. PET-MAD also relaxed up to 8 starts each time with one nearby oxygen moved by about 1 Å. DFT tried up to three low forms from those, and any like forms from the other places, short of a hop, which lowered none of the structures. A wall's stated distance leaves out any slide or lean of under a fifth of a step. At its lowest place, the host's moves and any empty site count from a clean cell whose wall lies only about there, which can shift them by 0.1 Å or more. A climbing elastic band joins each place to the next. It began on the clean wall's path, and on another too where PET-MAD found a lower one from other orders of the moving rows. The values in r²SCAN, PBEsol, LDA and HSE06 are single points on the main method's structures, stretched to each one's own lattice, which tend to agree better than separate relaxations would. At this wall the LDA can favour the form halfway through a step, where it usually has no point. So its barriers, which count from a band's ends, can lie far under its highest climbs, as they did by 21 to 69% in three alloys that are rich in Zr. VASP 6.6.1 repeated the main method's points, with its own PAW potentials at 600 eV. Our DFT code's energies are on a shifted 2×2×1 k-mesh, at a cutoff of 540 eV (510 in HSE06). Its search for lower electronic states was on for each of those points, which were closed shells, without spin.", "numerical_checks": "For 55 cases in AlN, GaN and ZnO, a cell of 1.5 or 2 times the area, with longer columns, changed 54 bindings by 0.012 eV on average (7% of their mean size, and 0.15 eV at most, though some under 0.04 eV rose by half or more), and one by 0.22 eV, or 46% (GaN's N vacancy with a charge of +3, which took another form in the wider cell). But the barrier through the defect, less the clean wall's, fell in 46 of the 47 that have one, on average by about 100% of its mean size, and in nine enough to change its sign. For three defects in PbTiO₃, at 2.25 times the area, those two changes were 27% and 87%. For six at HfO₂'s Pbca wall, at twice the area, they were 7% and 104%, and for a charged vacancy the second changed sign. At another of HfO₂'s (010) walls three bindings fell by 8 to 38%, most for a charged vacancy that had held the wall partway through a step. So barriers, and such bindings, hold only for the cell that is named. Other walls of fluorites, and the niobates, hadn't been compared so. In 16 cases VASP's bindings on the same structures differed by 4% on average. Three times as many shaken copies changed none of 15 defects in AlN, HfO₂ and PbTiO₃ by over 1 meV, but shakes can miss a lower form altogether. Only fluorites can have had such starts, and the method says if they did. ", "series": ["The 180° wall on (010), with the tetragonal pattern kept and the polar layers in register, moving so that each oxygen stays within its own tetrahedron of cations, in Hf₀.₅Zr₀.₅O₂ (ordered, in planes that alternate along c), on its own relaxed lattice, with a defect at (0, 0, 0) of the non-polar parent's cell, in a supercell of 216 sites, changing the defect", "The 180° wall on (010), with the tetragonal pattern kept and the polar layers in register, moving so that each oxygen stays within its own tetrahedron of cations, with Ce in place of a cation, neutral, at (0, 0, 0) of the non-polar parent's cell, in a supercell of 216 sites, changing the crystal"], "lab_check": "No measured wall energy, barrier or binding energy was found for HfO₂ or ZrO₂, so these values are unchecked. Of the first twelve 180° walls calculated in Hf₀.₅Zr₀.₅O₂, the main method's lowest is the one that is locally Pbca, which is the one that has been imaged (PMC8814215). That is a weak test, since earlier calculations agree. A preprint's line scans find more La at two of HfO₂'s walls than in the domains (arXiv:2603.15041), and our mark, set beforehand, was that La paired with a vacancy binds by over 0.05 eV at more than half of the walls. It does so at four of the six that were calculated, one of them by only 0.07 eV, and the other two give no binding, since the vacancy hops. That too is weak, as it tests only a sign, and our rule for telling a hop was settled after those runs.", "doubts": ["Some of these results are doubtful; see the notes after them."], "frame": "The wall lies in the xy plane, with the domain A above it and B below, and a step moves it upwards, so that B grows. From the non-polar parent, A's cations are shifted against its anions towards +x, and B's towards −x, and at a 90° wall both towards +z as well. A row is a line of atoms along x.", "meanings": "The binding energy is how far the lowest of the wall's places lies below the defect deep in the domain that it prefers. It's about zero or negative for a defect that repels the wall. The highest climb is the largest rise from any place to a later one as the wall passes, where steps beyond those calculated are taken to have the clean barrier.", "binding_energy_eV": {"r²SCAN+rVV10": 0.248, "r²SCAN": 0.226, "PBEsol": 0.266, "LDA": 0.395, "HSE06": 0.219, "r²SCAN+rVV10 in VASP": 0.252}, "energy_deep_in_B_less_that_deep_in_A_eV": {"r²SCAN+rVV10": 0.0, "r²SCAN": 0.0, "PBEsol": 0.0, "LDA": 0.0, "HSE06": 0.001, "r²SCAN+rVV10 in VASP": 0.001}, "clean_wall's_barrier_eV": {"r²SCAN+rVV10": 0.141, "r²SCAN": 0.158, "PBEsol": 0.127, "LDA": 0.08, "HSE06": 0.145, "r²SCAN+rVV10 in VASP": 0.156}, "highest_climb_to_pass_the_defect_upwards_and_downwards_eV": {"r²SCAN+rVV10": [0.389, 0.416], "r²SCAN": [0.384, 0.405], "PBEsol": [0.393, 0.413], "LDA": [0.475, 0.497], "HSE06": [0.366, 0.375], "r²SCAN+rVV10 in VASP": [0.41, 0.438]}, "agreement": "The methods agree on the sign of the defect's binding energy to the wall, and span 45% of the largest value. The methods agree on the sign of the highest climb to pass the defect, in the harder direction, less the clean wall's barrier, and span 45% of the largest value.", "as_the_wall_passes": {"states": ["defect deep in A", "wall 8.9 Å below the defect", "top of band 1", "wall 1.1 Å below the defect", "top of band 2", "wall 1.3 Å above the defect", "top of band 3", "wall 6.2 Å above the defect", "defect deep in B"], "energies_eV": {"r²SCAN+rVV10": [0.0, 0.008, 0.168, -0.243, -0.232, -0.248, 0.013, -0.032, 0.0], "r²SCAN": [0.0, 0.008, 0.178, -0.183, -0.189, -0.226, 0.027, -0.029, 0.0], "PBEsol": [0.0, 0.006, 0.147, -0.266, -0.248, -0.248, 0.003, -0.032, 0.0], "LDA": [0.0, 0.005, 0.102, -0.395, -0.35, -0.304, -0.042, -0.039, 0.0], "HSE06": [0.0, 0.006, 0.156, -0.186, -0.19, -0.219, 0.02, -0.028, 0.001], "r²SCAN+rVV10 in VASP": [0.0, 0.008, 0.186, -0.244, -0.234, -0.252, 0.022, -0.031, 0.001]}}, "in_r²SCAN+rVV10": {"clean_wall_energy_mJ_per_m2": 368, "single_domain": {"lattice_Å": {"a": 5.251, "b": 5.039, "c": 5.063}, "change_of_polarisation_as_the_wall_passes_by_Berry_phases_µC_per_cm2": 107.8}, "deep_in_A": {"Ce in place of Hf": {"distances_to_the_nearest_counter_ions_Å": [2.13, 2.22, 2.26, 2.26, 2.33, 2.35, 2.35, 3.04], "Bader_charge": 2.41}, "furthest_move_of_a_host_atom": "O, by 0.18 Å"}, "deep_in_B": {"Ce in place of Hf": {"distances_to_the_nearest_counter_ions_Å": [2.13, 2.22, 2.26, 2.26, 2.33, 2.35, 2.35, 3.04], "Bader_charge": 2.41}, "furthest_move_of_a_host_atom": "O, by 0.18 Å"}, "at_the_lowest_of_the_wall's_places": {"Ce in place of Hf": {"distances_to_the_nearest_counter_ions_Å": [2.19, 2.22, 2.22, 2.24, 2.36, 2.38, 2.44, 2.63], "Bader_charge": 2.42}, "furthest_move_of_a_host_atom": "O, by 0.32 Å"}}, "from_the_last_filled_level_to_the_first_empty_one_on_the_k-mesh_deep_in_A_deep_in_B_and_at_the_lowest_place_eV": {"r²SCAN+rVV10": [2.35, 2.35, 2.52], "HSE06": [3.95, 3.94, 4.04], "with_the_walls_and_no_defect": {"r²SCAN+rVV10": 4.5, "HSE06": 5.62}}, "structure_in_r²SCAN+rVV10": {"about": "The atoms within 3.9 Å of the defect at the lowest of the wall's places, in Å from it.", "atoms": ["Ce 0.000 0.000 0.000", "O -1.233 0.994 -1.516", "O 1.713 -0.894 -1.087", "O -1.395 -1.145 1.292", "O 1.226 1.214 1.432", "O -1.024 -1.804 -1.132", "O 1.216 -1.610 1.269", "O -1.375 1.487 1.356", "O 1.371 1.714 -1.440", "Zr 2.379 -0.159 2.540", "Zr 2.375 0.139 -2.662", "Hf -0.146 -2.578 2.476", "Zr -2.576 -2.556 0.046", "Zr 2.533 -2.611 -0.013", "Hf -0.188 2.491 -2.655", "Zr -2.530 2.640 -0.013", "Zr 2.487 2.695 0.046", "O 0.634 -0.806 3.536", "O -0.864 3.437 -1.018", "Hf -0.129 2.709 2.512", "Zr -2.712 -0.119 2.511", "O -3.480 -0.788 -1.043", "Zr -2.747 0.132 -2.646", "Hf -0.189 -2.782 -2.660"]}, "notes_on_the_results": {"doubts": ["At 1 of its places the flat wall was no minimum, and all or part of it moved with no barrier."]}, "run_times": ["r²SCAN+rVV10 relaxation of the unit cell in our DFT code, with starts or steps proposed by the learned potential PET-MAD, and its Berry phases (12 atoms): 55 s on 8 vCPUs (AMD EPYC).", "r²SCAN+rVV10 relaxations and elastic bands of a clean wall in our DFT code, with starts or steps proposed by the learned potential PET-MAD (108 atoms): 3,581 s on 8 vCPUs (AMD EPYC).", "r²SCAN+rVV10 single points in our DFT code, with a search for lower electronic states (108 atoms): 784 s on 8 vCPUs (AMD EPYC).", "r²SCAN+rVV10 relaxations and elastic bands of the clean wall in the defect's cell, in our DFT code, with starts or steps proposed by the learned potential PET-MAD (216 atoms): 1,965 s on 32 vCPUs (AMD EPYC).", "r²SCAN+rVV10 relaxations of the defect with the wall at one place, in our DFT code, with starts or steps proposed by the learned potential PET-MAD, 6 runs (216 atoms): 296 to 1,817 s each on 16 vCPUs (AMD EPYC, Intel Xeon).", "r²SCAN+rVV10 relaxations in our DFT code, where the defect's forms at the wall's places differed, from each other's (216 atoms): 5,366 s on 16 vCPUs (Intel Xeon).", "a search by the learned potential PET-MAD for forms of the defect with one anion moved far, and r²SCAN+rVV10 relaxations in our DFT code of any low ones, 6 runs: 101 to 251 s each on 16 vCPUs (AMD EPYC, Intel Xeon).", "r²SCAN+rVV10 elastic bands of one step of the wall, in our DFT code, with starts or steps proposed by the learned potential PET-MAD, 3 runs (216 atoms): 2,117 to 7,395 s each on 16 vCPUs (Intel Xeon).", "r²SCAN+rVV10 single points in our DFT code, with a search for lower electronic states, 2 runs (216 atoms): 1,004 to 5,510 s each on 16 vCPUs (AMD EPYC, Intel Xeon).", "r²SCAN relaxation of the unit cell in our DFT code, with starts or steps proposed by the learned potential PET-MAD, and its Berry phases (12 atoms): 61 s on 8 vCPUs (AMD EPYC).", "r²SCAN single points in our DFT code, with a search for lower electronic states, 2 runs (216 atoms): 987 to 2,665 s each on 16 vCPUs (AMD EPYC).", "PBEsol relaxation of the unit cell in our DFT code, with starts or steps proposed by the learned potential PET-MAD, and its Berry phases (12 atoms): 62 s on 8 vCPUs (AMD EPYC).", "PBEsol single points in our DFT code, with a search for lower electronic states, 2 runs (216 atoms): 329 to 2,206 s each on 16 vCPUs (AMD EPYC, Intel Xeon).", "LDA relaxation of the unit cell in our DFT code, with starts or steps proposed by the learned potential PET-MAD, and its Berry phases (12 atoms): 55 s on 8 vCPUs (AMD EPYC).", "LDA single points in our DFT code, with a search for lower electronic states, 2 runs (216 atoms): 239 to 1,642 s each on 16 vCPUs (AMD EPYC).", "HSE06 relaxation of the unit cell in our DFT code, with starts or steps proposed by the learned potential PET-MAD (12 atoms): 60 s on 8 vCPUs (AMD EPYC).", "HSE06 single points in our DFT code, with a search for lower electronic states (216 atoms): 147 s on one H200.", "HSE06 single points in our DFT code, with a search for lower electronic states (216 atoms): 370 s on one H100."]}